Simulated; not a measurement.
{"formula": "PrAlGe", "space_group": "I4_1md", "property": "surface energy and work function", "of": {"face": "(0 0 1)", "terminations": ["half a plane of Pr, with Ge at 1.21 Å beneath it as cut", "half a plane of Pr, with Al at 1.23 Å beneath it as cut"]}, "method": {"name": "r²SCAN on a slab", "program": "our DFT code", "known_error": "In our r²SCAN tests, work functions were 0.2 eV too low on average and up to 0.7 (37 faces of 16 crystals), and five elements' mean surface energies within 21% of measurement; compounds' are untested."}, "notes": ["The surface stress is rough: in our test on one face of a metal, it went from 0.8 to 1.9 N/m with the mesh and the thickness.", "The cut leaves half of one plane on each side, and a face that ends in a whole plane can have very different values.", "The cut breaks 16.2 Pr–Al (3.25 to 3.28 Å), 16.2 Pr–Ge (3.27 Å) and 5.4 Al–Ge (2.45 Å) bonds per nm², for the two new faces together.", "The slab's two sides differ, so its energy and stress are their means, and any pair of numbers is in the order of the terminations.", "The slab is bare and stoichiometric. A learned potential (PET-OMat) chose its cut and starting positions, from which r²SCAN relaxed it, with its middle held. A reconstruction may have been missed, and no other thickness was tried.", "The remaining notes are on the crystal's structure and ground state.", "Pr is calculated as trivalent, with its 4f electrons held in the core, so their moment and levels are left out. Its PAW file is pslibrary's, regenerated with an added f projector that was set by agreement with VASP."], "structure": {"cell": {"a": 4.301, "c": 14.702}, "sites": [["Pr", "4a", 0, 0, 0], ["Al", "4a", 0, 0, 0.416], ["Ge", "4a", 0, 0, 0.5825]], "relaxed_in": "r²SCAN", "starting_structure": "a measured one from the Crystallography Open Database", "slab": {"atoms": 24, "thickness_A": 14.7, "surface_cell": {"a": 4.3, "b": 8.6, "gamma": 90.0}}}, "values": {"mean_surface_energy_J_per_m2": 1.36, "work_function_eV": [2.93, 3.19], "mean_tensile_surface_stress_averaged_over_directions_N_per_m": 1.2, "outer_atoms_move_out_from_slab_middle_A": [{"Pr": -0.33}, {"Pr": -0.21}]}, "ground_state": {"method": "r²SCAN", "program": "our DFT code", "energy_above_hull_meV_per_atom": 0, "magnetic_order_without_4f_moments": "none"}, "notes_on_the_results": {"notes": ["Another cut of this face gives 1.4 J/m², as the mean of its two sides.", "Another cut of this face gives 1.39 J/m², as the mean of its two sides."]}, "run_times": {"this_property": ["The learned potential PET-OMat, first guess at the structure, which DFT may not use (6 atoms): 8 s on 4 vCPUs (AMD EPYC).", "The learned potential PET-OMat, screening and relaxations of candidate slabs, 3 runs (at most 112 atoms): from 30 s (1 face) to 2.8 min (12 faces) on 16 vCPUs (AMD EPYC), summing to 4.1 min.", "Our DFT code, r²SCAN relaxation in a fixed cell, 5 runs (cell with vacuum): from 17 s (12 atoms, 81 k-points, 5 steps) to 59 s (24 atoms, 45 k-points, 5 steps) on 16 vCPUs (AMD EPYC), summing to 3.6 min.", "Our DFT code, r²SCAN single point, 6 runs: from 15 s (12 atoms, 169 k-points, cell with vacuum) to 67 s (24 atoms, 91 k-points, cell with vacuum) on 16 vCPUs (AMD EPYC), summing to 4.3 min.", "Our DFT code, r²SCAN single point, 3 runs (6 atoms): from 47 s (1,521 k-points) to 2.0 min (1,512 k-points) on 4 vCPUs, summing to 4.3 min.", "Together these used 3.5 vCPU-hours.", "These runs were for 5 cuts of its faces together."]}}